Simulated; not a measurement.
{"formula": "La2Ta3O8S2", "space_group": "Pnnm", "property": "point defect", "of": {"defect": "C on O's site", "site": ["O", "4g", 0.1332, 0.554, 0]}, "method": {"name": "r²SCAN supercell at one k-point, searched from several starting structures in PBEsol, corrected for its size, and set against HSE06's band edges", "program": "VASP 6.6.1, with our DFT code for the band edges and the permittivity, and pydefect 0.10.1 for the correction", "known_error": "Twenty-four acceptors' levels were 0.26 eV from measured ones on average, and mostly too deep, and localised holes were up to 0.8 eV too deep; formation energies were 0.5 eV off for Schottky and Frenkel pairs, nearly all in halides, and a like calculation of neutral oxygen vacancies was 0.8 eV off."}, "notes": ["Charges from 0 to −2 were calculated, in a supercell of 120 atoms whose images lie 12.5 Å apart. There, at one mean-value k-point, away from Γ, VASP relaxed eleven defect structures with PBEsol, and then, with r²SCAN, the best at each charge that the defect held. A relaxation stops, often at its first step in the second functional, once it is predicted to gain under 4 meV more in the first or 8 meV in the second, and that gain is counted. One that runs out of steps may have up to 50 meV left. The size correction (after Kumagai and Oba) uses a static permittivity of 17 to 29 by axis. Of three sites it is on the one that is lowest at a charge of −2, by 0.25 and 1.04 eV in PBEsol. Its other charges were started only there, and on another site its levels may differ. Of the five sites that O has, only three were calculated.", "O₂ is taken as no richer than at 1000 K and 1 bar, and all else is at 0 K.", "Only the nearest neighbours are listed, so longer bonds may be left out.", "The remaining notes are on the crystal's structure and ground state.", "The gap in r²SCAN is typically 20 to 30% too narrow, by our tests."], "caution": "Some of these results are doubtful; see the notes after them.", "structure": {"cell": {"a": 9.893, "b": 11.83, "c": 7.657}, "sites": [["La", "4g", 0.2055, 0.3353, 0], ["La", "4g", 0.2713, 0.8449, 0], ["Ta", "4e", 0, 0, 0.287], ["Ta", "8h", 0.1365, 0.5809, 0.2502], ["O", "4g", 0.1332, 0.554, 0], ["O", "4g", 0.3493, 0.0498, 0], ["O", "8h", 0.0558, 0.3976, 0.2559], ["O", "8h", 0.1969, 0.9756, 0.2656], ["O", "8h", 0.2129, 0.7226, 0.25], ["S", "4g", 0.0195, 0.1327, 0], ["S", "4g", 0.4822, 0.6536, 0]], "relaxed_in": "r²SCAN", "starting_structure": "a calculated one from the Materials Project"}, "values": {"host_band_gap_eV": 1.8, "stable_charges": [0, -1, -2], "further_charges_may_be_stable": true, "transition_levels": [{"charges": "0/-1", "above_valence_band_eV": null, "below_conduction_band_eV": null}, {"charges": "-1/-2", "above_valence_band_eV": 0.78, "below_conduction_band_eV": 1.02, "kind": "hole localised at the defect"}], "formation_energy_with_fermi_level_at_valence_band_top_eV": {"0": null, "-1": 3.04, "-2": 3.82}, "formation_energy_with_fermi_level_in_mid_gap_eV": 2.02, "growth_for_these_energies": {"favours_the_defect": "most", "chemical_potentials_from_elements_at_0_K_eV": {"C": 0.0, "O": -3.89}, "in_equilibrium_with": ["elemental C", "solid La₁₀OS₁₄ from the Materials Project", "solid LaTaO₄ from the Materials Project", "solid TaC from the Materials Project"]}, "unpaired_electrons": {"-1": 1, "-2": 0}, "capture_of_a_carrier": {"charge_before": -1, "captures": "electron", "zero_phonon_line_eV": 1.02, "relaxation_energy_eV": 0.47, "mean_phonon_energy_meV": 39, "huang_rhys_factor": 12.2, "classical_barrier_to_nonradiative_capture_eV": 0.16, "emission_peak_if_radiative_eV": 0.55, "emission_width_at_300_K_eV": 0.4}}, "ground_state": {"method": "r²SCAN", "program": "our DFT code", "energy_above_hull_meV_per_atom": 0, "magnetic_order": "none"}, "notes_on_the_results": {"notes": ["Aligned by the mean electrostatic potential, HSE06's valence-band top lies 0.32 eV below r²SCAN's, and its conduction-band bottom 0.32 eV above r²SCAN's, whose gap is 1.16 eV with the supercell's settings. These values leave out spin–orbit coupling, which narrows the ground state's gap by 0.02 eV. Unless it is said below, a deep level stays put while those edges move, so its depth changes by that edge's shift.", "The level (0/−1) isn't given: a further hole may well be held like the one before it, but this method can't show how deeply. At the level (−1/−2) the hole is localised on a bonded pair of Ta that were 3.28 Å apart. Its energy is taken from the orbital that it empties, in the distorted cell with that orbital filled, since r²SCAN would spread it out, and moves with the valence-band top from r²SCAN to HSE06. It isn't known whether the defect can turn positive.", "At a charge of −2, it has 2 Ta at 1.92 Å, where O had 2 Ta at 1.94 Å. At a charge of −1 the defect has the localised hole. It is shared by two Ta that were already bonded, and hold 41% of its orbital each. Their bond lengthens from 3.28 to 3.59 Å. The first Ta's 2 bonds to O, of 1.95 to 1.99 Å, shorten by 0.01 Å, and its 4 bonds to S, of 2.45 to 2.74 Å, change by between −0.13 and +0.05 Å.", "At a charge of −1 the defect can capture an electron from the conduction-band bottom, which frees 1.02 eV. The atoms then move, by 3.3 amu^½ Å in mass-weighted distance, and give 0.47 eV to phonons, so the emission peaks at 0.55 eV. Of that relaxation, 0.17 eV is the correction for the cell's size, mostly for the ions' polarisation beyond it. The motion and its forces are only those within the cell. By the forces that set off that motion, the phonons' mean energy is 39 meV, and so the Huang–Rhys factor is 12. That makes the band 0.32 eV wide at half its height in the cold, and 0.40 eV at 300 K. The two states' parabolas cross 0.16 eV up, which is the classical barrier to capture without light. Any error in HSE06's gap passes into these energies. Stiff modes rule the phonons' mean energy, so the Huang–Rhys factor is a lower bound. The electron is taken from its band's edge, though by this method it first traps itself in this crystal, by at least 0.30 eV, which would lower the zero-phonon line by as much. In our tests in GaN, this method's emission peaks were 0.15 to 0.9 eV too low.", "These further numbers aren't settled. By r²SCAN's own states, at 0, −1 and −2, without the trapped one, (0/−1) lies 0.22 eV inside the valence band. A carrier in a wide orbital is counted from its band edge there, and moves with it from r²SCAN to HSE06. The energy of so spread a hole depends on the cell. At its one k-point, the perfect crystal's highest filled level lies 0.02 eV below the valence-band top.", "By this method a hole also traps itself in the perfect crystal, by at least 0.54 eV, so no more than the rest of its depth binds it to the defect.", "These numbers aren't settled, and are only for information. With the Fermi level at the valence-band top, the formation energy came out at 2.93 eV or less at a charge of 0. A bound isn't a run's energy, but that of the next charge with a weakly bound carrier added."]}, "run_times": {"this_property": ["Our DFT code, r²SCAN single point (60 atoms, 12 k-points): 35 s on 4 vCPUs (AMD EPYC).", "Our DFT code, HSE06 single point with band energies (60 atoms, 12 k-points, bands at 2 k-points): 12 min on 32 vCPUs (AMD EPYC).", "Our DFT code, r²SCAN single point with band energies (60 atoms, 24 k-points, bands at 4 k-points): 19 s on 16 vCPUs (AMD EPYC).", "Our DFT code, r²SCAN DFPT Γ-point phonons, permittivity and Born charges with their ground state (60 atoms, 24 k-points, further k-points of its own for the field's response): 13 min on 16 vCPUs (Intel Xeon).", "pydefect, finite-size charge corrections, 20 runs: 2 to 7 s each on 4 vCPUs, summing to 62 s.", "Its runs, timed or not, include those on the perfect crystal, and any on an element, but not those behind its hull of competing phases."]}}